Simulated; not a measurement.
{"formula": "Hg(ClO4)2·6H2O", "space_group": "P-3m1", "property": "spin–orbit splittings at the band edges", "method": {"name": "r²SCAN with spin–orbit coupling", "program": "dft", "known_error": "In our tests on 11 semiconductors with no atom heavier than tellurium, r²SCAN's split-off energies were typically 5% under the measured ones (in Carrier and Wei, arXiv:cond-mat/0403409), while its gaps are usually too narrow, and its spin splittings have had only one test against measurement (Sakano et al., arXiv:1205.3005)."}, "notes": ["The bands, and so the gap, were made self-consistent with spin–orbit coupling, with no atom moved.", "The crystal has an inversion, which with time reversal keeps every level twofold, so no band's spins are split.", "The remaining notes are on the crystal's structure and ground state.", "In a crystal of molecules, the gap in r²SCAN+rVV10 was typically 35 to 45% narrower than by G₀W₀ in our tests.", "With spin–orbit coupling a gap in r²SCAN+rVV10 is usually too narrow, so it needn't be nearer the real one than the gap without."], "structure": {"cell": {"a": 7.924, "c": 5.12}, "sites": [["Hg", "1a", 0, 0, 0], ["H", "12j", 0.0808, 0.3578, 0.2647], ["Cl", "2d", "1/3", "2/3", 0.8159], ["O", "2d", "1/3", "2/3", 0.0985], ["O", "6i", 0.1371, 0.8629, 0.2749], ["O", "6i", 0.4329, 0.5671, 0.7206]], "relaxed_in": "r²SCAN+rVV10", "starting_structure": "a calculated one from the Materials Project"}, "values": {"r²SCAN_gap_without_the_coupling_eV": 4.29, "r²SCAN_gap_with_the_coupling_eV": 4.18, "valence_top_at": "Γ", "conduction_bottom_at": "Γ", "valence_spin_splitting_meV": 0, "valence_spin_splitting_coefficient_α_eV_Å": 0, "conduction_spin_splitting_meV": 0, "conduction_spin_splitting_coefficient_α_eV_Å": 0}, "ground_state": {"method": "r²SCAN+rVV10", "program": "dft", "energy_above_hull_meV_per_atom": 79, "magnetic_order": "none"}, "notes_on_the_results": {"notes": ["Without the coupling, neither edge is a threefold level that lies clear of the other bands, so no split-off energy is given."]}, "run_times": {"this_property": ["r²SCAN single point (29 atoms, 36 k-points): 8 s on 4 vCPUs (AMD EPYC).", "r²SCAN single point (29 atoms, 180 k-points): 7 s on 16 vCPUs (AMD EPYC).", "r²SCAN single point with band energies (29 atoms, 36 k-points, bands at 54 k-points): 7 s on 16 vCPUs (AMD EPYC).", "r²SCAN single point with band energies (29 atoms, 36 k-points, bands at 3 k-points): 11 s on 4 vCPUs (Intel Xeon).", "r²SCAN+SOC single point with band energies (29 atoms, 36 k-points, with a search for the band edges over many further k-points): 13 s on 16 vCPUs (AMD EPYC).", "Together these used 8.5 vCPU-minutes."]}}